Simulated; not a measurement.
{"formula": "YbBiO4", "space_group": "P2/c", "property": "magnetic ground state among collinear orders", "method": {"name": "r²SCAN", "program": "dft", "known_error": "On compounds of Ce, Yb and the actinides in our tests, it told rightly whether a magnet has a net moment or is an antiferromagnet in 29 of 41, and gave moments to 30 of 43 that have no magnetic order. Its competing phases and elements may have used any of our builds. Put on one zero, their energies agreed within 0.13 meV per atom in nine of ten, but about one magnetic run in fifty ended in another state."}, "notes": ["The moments are spins alone, and a site's is that within a sphere whose radius is about 0.4 of its atom's shortest bond.", "The values with spin–orbit coupling rest on a further run, with no atom moved and the spins started along c. All the others leave it out.", "r²SCAN binds trivalent Yb too weakly, by about 0.6 eV for each Yb atom beyond its usual error, and divalent YbCl₂ by 0.4, in our tests against measurement. It also puts Yb's filled 4f levels too high, which narrows the gap of a compound of divalent Yb or closes it.", "The ground state's two gaps alone don't show whether spin–orbit coupling has inverted the bands.", "Beside the open 4f shell of trivalent Ce, Eu or Yb, the gap in r²SCAN usually opens at the 4f levels, and was 4 to 8 times too narrow in our tests on five oxides.", "With spin–orbit coupling a gap in r²SCAN is usually too narrow, unless the bands are inverted, so it needn't be nearer the real one than the gap without."], "caution": "Some of these results are doubtful; see the notes after them.", "values": {"magnetic_order": "antiferromagnetic", "kind_of_order_is_decided_in_this_method": true, "net_moment_μB_per_formula_unit": 0.0, "site_moments_μB": {"Yb": [0.93, -0.93]}, "with_spin_orbit": {"sizes_of_spin_moments_μB": {"Yb": 0.86}}, "without_it_on_the_same_k_points": {"sizes_of_spin_moments_μB": {"Yb": 0.93}}, "list_of_orders": [{"order": "the ground state's order (spins opposed in all of the Yb–Yb pairs at 3.75 Å, all at 3.91 Å and none at 5.21 Å)", "energy_meV_per_magnetic_atom": -3.0}, {"order": "spins opposed in all of the Yb–Yb pairs at 3.75 Å, all at 3.91 Å and all at 5.21 Å", "energy_meV_per_magnetic_atom": -2.8}, {"order": "spins opposed in all of the Yb–Yb pairs at 3.75 Å, none at 3.91 Å and none at 5.21 Å", "energy_meV_per_magnetic_atom": -1.6}, {"order": "spins opposed in half of the Yb–Yb pairs at 3.75 Å, half at 3.91 Å and none at 5.21 Å", "energy_meV_per_magnetic_atom": -1.4}, {"order": "parallel spins", "energy_meV_per_magnetic_atom": 0}]}, "structure": {"cell": {"a": 5.208, "b": 5.421, "c": 5.402, "beta": 93.16}, "sites": [["Yb", "2e", 0, 0.2397, 0.25], ["Bi", "2f", 0.5, 0.7262, 0.25], ["O", "4g", 0.2433, 0.0505, 0.5603], ["O", "4g", 0.249, 0.4551, 0.973]], "relaxed_in": "r²SCAN", "starting_structure": "a guess, made by putting other elements into another crystal's structure, and relaxing or resizing it with learned potentials"}, "ground_state": {"method": "r²SCAN", "program": "dft", "energy_above_hull_meV_per_atom": 0}, "notes_on_the_results": {"notes": ["By their coarse meshes of k-points, the list's energies can be several meV off.", "Spins are opposed in all of the Yb–Yb pairs at 3.75 Å and in all at 3.91 Å. The spins form alternating (001) layers, 2.7 Å apart.", "This is the lowest state found from 13 collinear starts. The list's distances and energies, per Yb, are from rougher runs with fewer k-points, on the structure relaxed from parallel spins. With the full k-points, and relaxed only where that promised a gain, this state lies 3.0 meV per Yb below parallel spins. Relaxing this order promised next to no gain, so its structure is the one to which the parallel start relaxed. The list leaves out further states, from −1.4 up."]}}